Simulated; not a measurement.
{"step": "IrF6* → IrF5* + F*", "covered_by": "C2H5*, 5 in the cell, or 4.8 a nm²", "face": "Ir(111)", "about": "Part of a network of reactions for the thermal atomic layer deposition of Ir on itself. The slab was cut from the crystal at rev-vdW-DF2's lattice (a = 3.859 Å), and is 11.1 Å thick, with its lowest 67% of atoms held. In rev-vdW-DF2's tests of this slab with Cl, CO and an adatom, a finer k-mesh than the energies' moved an energy of adsorption by up to 0.02 eV (1.0%), a wider cell (where the site was the same) by 0.05 eV (2.3%), and more held layers by 0.06 eV (2.9%), where the percentages are of those energies' mean size.", "method": "Plane-wave PAW DFT in our DFT code. rev-vdW-DF2 made the structures and vibrations, from starts that learned potentials proposed, and r²SCAN+rVV10, optB88-vdW and RPBE are single points on those structures. optB88-vdW is close kin to rev-vdW-DF2, so their agreement shows little. RPBE has no dispersion, so it binds large fragments too weakly, to the slab and to each other. A star marks what is adsorbed. Energies are electronic, with no zero-point energy unless they say so. PET-MAD ran with D3 dispersion. The slab is Ir96, with its lowest 64 atoms held, in a cell of 1.03 nm² by 27.5 Å, with a dipole correction. Its k-mesh is 2×2 shifted for structures and 3×3 shifted for energies, which are extrapolated from a Gaussian smearing of 0.2 eV. Each energy had a search for lower electronic states. rev-vdW-DF2's also tested for a magnet, and the other methods have spin only where it found one. In a bond or a structure the slab's atoms are marked (s) and the layer's (l), and z is from the slab's highest atom under the layer alone. Atoms count as bonded within 1.22 times the sum of their covalent radii plus 0.1 Å, and hollows of different stacking aren't told apart. Wavenumbers are with the slab held still, so by the reduced mass the stretch of a bond to one of its atoms is too low, by up to about half where that atom is much the lighter. The layer is held still too, so the stretch of a heavy atom's bond to one of its light atoms can be several times too low. The layer's copies are spectators, and whatever the equation names is added to them. Every structure has that same count, which stay whole on the slab but are arranged anew, and its energy is taken against the layer alone, as its own search arranged it, which needn't be the lowest way. What is added can squeeze the spectators into the rest of a small cell, which can cost more than on a wide face at this coverage. Only a metal atom that is added, bare or in a complex, may bond to spectators, and not if one of its ligands is their like. Any other bond to one counts as another species, and so as another step. Whether such a layer would form, or last at a process's temperature, isn't tested here. Each reactant and product is at its lowest found, in a cell of its own with the whole layer. But IrF6* was sought by landing the free molecule, so a lower form may lie behind a barrier. A path may pass through such a form, and the values still count from the given one.", "the_layer_alone_in_rev-vdW-DF2": {"copies_by_their_bonds": {"C to 1 Ir": 5}}, "search": "The learned potential PET-MAD began 18 scans and 40 guesses with the bonds half made, tried tops in 112 further arrangements of the spectators, and refined the lowest. DFT tried 3 of its lowest paths, and a lower one may exist. Moves between sites, of the spectators too, are taken to be faster than the step.", "known_errors": ["Against 15 barriers of small molecules on Ru, Rh, Ir and NiAl, derived from measurements (three are those of functionals that match molecular beams, one of them RPBE), the mean absolute error was 0.41 eV (46% of the mean size) in rev-vdW-DF2, 0.50 (55%) in r²SCAN+rVV10, 0.35 (39%) in optB88-vdW and 0.16 (18%) in RPBE. On average rev-vdW-DF2 put the 7 from the gas 0.56 eV (77%) too low, the 5 splittings on the surface 0.29 eV (31%) too low and the 3 recombinations 0.28 eV (22%) too high. In rev-vdW-DF2, 29 differences between them of over 0.2 eV (0.87 on average) were 58% off, and 86% had the right sign. So rev-vdW-DF2 missed our pass mark (0.2 eV and 25%, with differences under 50% off and 85% right in sign). RPBE met it. Trends between faces are barely tested. No measured case had a halogen, a precursor or a large ligand, or was on Mo or a silicide.", "In all 26 whole reactions that were checked against tabulated enthalpies (of metal halides, carbonyls and RuO₄), all four methods put the way from the gaseous precursor to the film too far uphill, by a mean 1.6 to 1.9 eV a molecule (47% to 57% of the mean size). Their spread doesn't show this error, and how it's shared among the steps is unknown.", "That check is of clean faces. Among spectators only two values were checked, water's binding among O on Ru and CO's barrier to burning among O on Rh (with 0.44 of a layer, against the measured 0.5), and the mean absolute error was 0.18 eV (20% of the mean size) in rev-vdW-DF2, 0.33 (37%) in r²SCAN+rVV10, 0.18 (21%) in optB88-vdW and 0.27 (30%) in RPBE. These are too few for a pass.", "A lower arrangement may exist. A fragment that is no step's reactant has seldom had such a start.", "Of 161 random states and tops on covered faces, a search twice as long from another seed found one lower by over 0.1 eV for 29 (18%), by 1.12 eV at most, and only a higher one for 25. It found one for 1 of the 2 that had none.", "In 14 random cases with no spin in the narrower cells, VASP's r²SCAN+rVV10 gave the saddles' heights over their two ends within 0.008 eV of this program's on average (1.0% of their mean size), and 0.04 eV at worst."], "outcome": "The top is a saddle that was converged on DFT's forces, with a negative curvature along its mode. DFT relaxations from its two sides gave the structures before and after it. Those could stop at 0.05 eV/Å, so either may be a shelf and no true minimum.", "top_above_the_reactants_eV": {"covered": {"rev-vdW-DF2": 0.68, "r²SCAN+rVV10": 0.72, "optB88-vdW": 0.68, "RPBE": 0.9, "range": "0.22 eV, 30% of their mean size (0.04 eV without RPBE)"}, "clean": {"rev-vdW-DF2": 0.17, "r²SCAN+rVV10": 0.16, "optB88-vdW": 0.18, "RPBE": 0.47}}, "top_above_the_free_molecule_eV": {"covered": {"rev-vdW-DF2": -1.7, "r²SCAN+rVV10": -2.46, "optB88-vdW": -1.82, "RPBE": 0.8, "range": "3.26 eV, 192% of their mean size (0.76 eV without RPBE)", "signs": "differ, but only by RPBE's"}, "clean": {"rev-vdW-DF2": -2.17, "r²SCAN+rVV10": -2.75, "optB88-vdW": -2.34, "RPBE": -0.74}}, "rise_of_the_top_from_the_clean_face_eV": {"rev-vdW-DF2": 0.47, "r²SCAN+rVV10": 0.29, "optB88-vdW": 0.52, "RPBE": 1.54, "range": "1.25 eV, 177% of their mean size (0.23 eV without RPBE)", "signs": "agree"}, "entrance": "PET-MAD pressed the molecule through the layer onto the slab and lifted it off in several ways, and DFT relaxed only the highest point of the lowest one or two, with the height of its centre held and springs that keep its bonds from stretching far, which can raise it. A point whose layer then moved by over 0.8 Å is passed over, so the easiest way in may be lower. It lay 5.6 Å from the slab, and at -1.10 eV against the free molecule in rev-vdW-DF2. So no clear barrier over the gas was seen, but the potential may hide one further in.", "rates": {"about": "By transition-state theory, at kT/h over the highest in free energy of the top and the two sides, with no tunnelling, diffusion or count of equivalent paths. Where two fragments meet, a constant is per site, and is to be multiplied by both coverages. The adsorbate's atoms vibrate harmonically on a rigid slab, with imaginary modes and those under 50 cm⁻¹ raised to that, which understates the entropy of what is loosely bound. They leave out the layer's own vibrations and the entropy of its arrangements. The products apart have no energy here, so no rise to them is counted.", "°C": [200, 300, 400], "forward": {"rev-vdW-DF2_zero_point_change_to_the_top_eV": -0.01, "rev-vdW-DF2_prefactor_over_the_top_at_300_°C_per_s": "1.7e+12", "log10_rate_constant_per_s": {"rev-vdW-DF2": [5.1, 6.4, 7.3], "r²SCAN+rVV10": [4.7, 6.0, 7.0], "optB88-vdW": [5.1, 6.4, 7.3], "RPBE": [2.8, 4.4, 5.6], "range": [2.3, 2.0, 1.7], "range_without_RPBE": [0.4, 0.4, 0.3]}}, "from_the_gas": {"about": "Of an ideal gas that is trapped at every collision, and then either leaves or takes this step, on 15 sites a nm². It assumes a free way to where the path begins, which may be a ready hole in the layer, so the real chance may be orders of magnitude lower.", "collisions_per_site_and_s_at_10_Pa": [4600.0, 4200.0, 3900.0], "log10_chance_per_collision_if_the_way_in_is_free": {"rev-vdW-DF2": [0.0, 0.0, 0.0], "r²SCAN+rVV10": [0.0, 0.0, 0.0], "optB88-vdW": [0.0, 0.0, 0.0], "RPBE": [-13.6, -11.9, -10.7], "range": [13.6, 11.9, 10.7], "range_without_RPBE": [0.0, 0.0, 0.0]}}}, "in_rev-vdW-DF2": {"apart": {"IrF6*": "F to 1 Ir (×3)"}, "along_the_path": {"before": {"eV_against_the_top_on_the_structures_mesh": -0.1, "parting_Ir1–F2_Å": 2.16, "bonded": "Ir to 1 Ir; F to 1 Ir (×3)"}, "top": {"eV_against_the_top_on_the_structures_mesh": 0.0, "parting_Ir1–F2_Å": 2.58, "bonded": "Ir to 1 Ir; F to 1 Ir (×3)"}, "after": {"eV_against_the_top_on_the_structures_mesh": -0.15, "parting_Ir1–F2_Å": 3.2, "bonded": "Ir to 1 Ir; F to 1 Ir (×3)"}}, "at_the_top": {"bonds_to_the_slab_Å": {"Ir1–Ir(s)": [2.59], "F2–Ir(s)": [2.03], "F4–Ir(s)": [2.11], "F6–Ir(s)": [2.19]}, "own_bonds_Å": {"Ir1–F3": 1.9, "Ir1–F4": 2.09, "Ir1–F5": 1.91, "Ir1–F6": 2.14, "Ir1–F7": 1.91}, "bader_charge_e": -1.69, "bader_charges_e": {"Ir1": 1.71, "F2": -0.6, "F3": -0.55, "F4": -0.59, "F5": -0.54, "F6": -0.6, "F7": -0.52}, "work_function_eV": {"the_layer_alone": 4.57, "with_it": 5.76}, "wavenumbers_cm-1": "112i 68 85 115 116 149 158 196 222 227 232 237 267 324 353 369 410 427 562 578 597", "to_the_nearest_spectators_Å": ["F2–H(l) 1.87", "F5–H(l) 2.21", "F4–H(l) 2.28"], "structure_Å": "Ir1 0.00 0.00 2.48; F2 1.08 -2.25 1.83; F3 1.58 -0.21 3.52; F4 -1.99 0.20 1.86; F5 -0.85 -1.48 3.34; F6 1.06 1.78 1.95; F7 -0.67 1.28 3.73; Ir(s) 0.17 0.00 -0.11; Ir(s) 1.48 -2.36 -0.16; Ir(s) -2.53 0.05 -0.17; Ir(s) 1.53 2.33 -0.11; H(l) 2.69 -1.36 2.17; H(l) -2.75 -1.93 2.31; H(l) -3.79 0.86 3.09"}}, "run_times": ["a search for a fragment's layers with the learned potential PET-MAD (173 atoms): 4,921 s on 16 vCPUs (AMD EPYC).", "anneals by molecular dynamics, and relaxations with a learned potential, and not DFT (131 atoms): 108 s on one shared H100.", "relaxations with a learned potential, and not DFT (131 atoms): 2 s on one shared H100.", "rev-vdW-DF2 relaxation of a slab in our DFT code, 4 runs (131 atoms): 89 to 139 s each on 16 vCPUs (AMD EPYC).", "rev-vdW-DF2 single point on a slab in our DFT code, with a search for lower electronic states, 3 runs (131 to 138 atoms): 57 to 881 s each on 16 vCPUs (AMD EPYC).", "a search for a fragment's poses with the learned potential PET-MAD (103 atoms): 430 s on 16 vCPUs (AMD EPYC).", "a search for a step's saddles with the learned potential PET-MAD, 2 runs (103 to 138 atoms): 902 to 5,235 s each on 16 vCPUs (AMD EPYC, Intel Xeon).", "a search for a fragment's poses among spectators with the learned potential PET-MAD (138 atoms): 1,919 s on 16 vCPUs (AMD EPYC).", "rev-vdW-DF2 search for a saddle and its ends in our DFT code, with the learned potential PET-MAD choosing the steps (138 atoms): 1,874 s on 16 vCPUs (AMD EPYC).", "r²SCAN+rVV10 single point on a slab in our DFT code, with a search for lower electronic states, 2 runs (131 to 138 atoms): 240 to 808 s each on 16 vCPUs (AMD EPYC, Intel Xeon).", "optB88-vdW single point on a slab in our DFT code, with a search for lower electronic states, 2 runs (131 to 138 atoms): 98 to 112 s each on 16 vCPUs (AMD EPYC).", "RPBE single point on a slab in our DFT code, with a search for lower electronic states, 2 runs (131 to 138 atoms): 68 to 228 s each on 16 vCPUs (AMD EPYC, Intel Xeon).", "rev-vdW-DF2 force constants of an adsorbate by finite differences in our DFT code, 2 runs (138 atoms): 763 to 1,240 s each on 16 vCPUs (Intel Xeon)."]}